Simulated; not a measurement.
{"formula": "Zn9Mn3(PO4)8", "space_group": "P-1", "property": "refractive index and optical absorption", "method": {"name": "r²SCAN+U by independent particles, moved to HSE06's gap, without excitons, local fields, phonons or spin–orbit coupling", "program": "dft", "known_error": "We have no test on magnets, and in our tests on 54 other crystals with direct gaps over 1.2 eV, it missed the refractive index measured below the gap by 3% on average."}, "notes": ["In a magnet one shift for all transitions is crude, and those within an ion's own shell, which colour many such crystals, are missing.", "The onsets share the error of HSE06's gap. We have no test on such salts of divalent manganese, and in our tests on ten ionic halides without moments, to which it gave 4 to 6 eV, HSE06 was 1.1 to 2.6 eV narrower than the measured band gap.", "The remaining notes are on the crystal's structure and ground state.", "In our tests on oxides of divalent Mn or Ni, the gap in r²SCAN with a U was mostly too narrow, by up to 1.8 eV.", "r²SCAN+U can choose the wrong magnetic order, or give one to a crystal that really has none."], "caution": "The crystal's structure or ground state is in some doubt; see the notes after the results.", "structure": {"cell": {"a": 5.054, "b": 11.42, "c": 11.435, "alpha": 97.07, "beta": 93.26, "gamma": 93.27}, "sites": [["Zn", "1a", 0, 0, 0], ["Zn", "2i", 0.0665, 0.2423, 0.8814], ["Zn", "2i", 0.0778, 0.7428, 0.3749], ["Zn", "2i", 0.4163, 0.1216, 0.2581], ["Zn", "2i", 0.422, 0.6237, 0.7565], ["Mn", "1e", 0.5, 0.5, 0], ["Mn", "1f", 0.5, 0, 0.5], ["Mn", "1g", 0, 0.5, 0.5], ["P", "2i", 0.0368, 0.0025, 0.7002], ["P", "2i", 0.0347, 0.5011, 0.1954], ["P", "2i", 0.4655, 0.3032, 0.4993], ["P", "2i", 0.4749, 0.8076, 0.9961], ["O", "2i", 0.0436, 0.1393, 0.7246], ["O", "2i", 0.0435, 0.6381, 0.219], ["O", "2i", 0.0632, 0.0519, 0.1909], ["O", "2i", 0.0685, 0.5518, 0.6955], ["O", "2i", 0.1621, 0.0431, 0.4029], ["O", "2i", 0.1602, 0.5452, 0.9085], ["O", "2i", 0.1828, 0.3286, 0.5338], ["O", "2i", 0.1958, 0.8364, 0.0338], ["O", "2i", 0.3179, 0.4667, 0.1704], ["O", "2i", 0.3184, 0.9688, 0.6719], ["O", "2i", 0.3237, 0.0894, 0.9619], ["O", "2i", 0.3389, 0.5928, 0.4553], ["O", "2i", 0.431, 0.8057, 0.4472], ["O", "2i", 0.4247, 0.3015, 0.9495], ["O", "2i", 0.4566, 0.2784, 0.3626], ["O", "2i", 0.4582, 0.78, 0.8597]], "relaxed_in": "r²SCAN+U (U = 1.7 eV on Mn)", "starting_structure": "a calculated one from the Materials Project"}, "values": {"refractive_index_at_long_wavelengths": 1.65, "electronic_permittivity": 2.71, "refractive_index_at_589_nm": 1.66, "refractive_index_at_589_nm_by_polarisation": {"at 51° from b": 1.64, "at 37° from c": 1.67, "at 31° from a": 1.67}, "birefringence_at_long_wavelengths": 0.034, "birefringence_at_589_nm": 0.036, "abbe_number": 65, "onset_of_direct_absorption_at_1_per_μm_eV": 6.16, "onset_above_band_gap_eV": 1.75, "onset_of_direct_absorption_at_10_per_μm_eV": 7.23, "direct_absorption_at_589_nm_per_μm": 0, "efficiency_of_an_ideal_solar_cell_0.5_μm_thick_by_direct_absorption_percent": 0.0}, "ground_state": {"method": "r²SCAN+U", "program": "dft", "energy_above_hull_meV_per_atom": 1, "magnetic_order": "ferrimagnetic", "kind_of_order_is_decided_in_this_method": false}, "notes_on_the_results": {"notes": ["Every transition is moved up by 1.16 eV, which makes the least direct gap 4.47 eV, as in HSE06. The band gap in HSE06 is 4.41 eV, and without phonons nothing is absorbed between the two. The calculated cell is nearly 2 copies of a smaller one, whose bands it folds together, so the least direct gap here may be an indirect gap of that smaller cell.", "The transition across r²SCAN+U's least direct gap, at Γ in this cell's folded zone, is forbidden or nearly so: its Kane energy 2|p|²/m is under 0.01 eV. The first transition at that point whose mean Kane energy is 1 eV or more lies 2.24 eV higher.", "Direct absorption that is under 1 per μm, but can still matter in a thick piece, begins at the least direct gap of 4.47 eV.", "Some polarisation reaches 1 per μm at 6.09 eV, and at 6.22 eV all of them do, a spread of 0.13 eV. The first polarisation lies at 30° from a and the last at 34° from b, 81° apart.", "The remaining notes are on the crystal's structure and ground state.", "The magnetic order is undecided, since the lowest states are too close to rank with confidence."]}, "run_times": {"this_property": ["HSE06 single point with band energies (52 atoms, 12 k-points, bands at 4 k-points, spin-polarised): 78 s on 32 vCPUs (AMD EPYC).", "r²SCAN+U single point with independent-particle optics (52 atoms, 72 k-points, 355 bands, k·p interpolation between the k-points, spin-polarised): 5.7 min on 16 vCPUs (AMD EPYC).", "r²SCAN+U single point with independent-particle optics (52 atoms, 72 k-points, 1 k-point for the optics, 93 empty bands, spin-polarised): 3.1 min on 16 vCPUs (AMD EPYC).", "Together these used 3.0 vCPU-hours."]}}